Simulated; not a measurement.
{"formula": "RbCaF3", "space_group": "Pm-3m", "property": "the elastic constants, and the bulk, shear and Young's moduli", "method": {"name": "small strains, starting from the crystal as relaxed in BEEF-vdW", "program": "VASP 6.6.1", "run_in": "BEEF-vdW", "as_run": ["VASP strained the relaxed crystal, in BEEF-vdW."], "in_general": "The cell is strained slightly along each independent direction, its atoms are relaxed, and the elastic constants are read from the stresses, in the ground state's own method and magnetic order. The moduli are Hill's means for a dense polycrystal at 0 K. They say how a perfect crystal gives at first, and nothing of when it yields or breaks. Our DFT code, VASP or ABINIT gives the forces and stresses, and our own scripts fit the constants to them. Outside our DFT code they also relax the atoms, and they correct VASP's stress for its cutoff."}, "notes": ["VASP strained the relaxed crystal, in BEEF-vdW."], "values": {"bulk_modulus_in_GPa": 45, "shear_modulus_in_GPa": 26, "Young's_modulus_in_GPa": 66}, "structure": {"cell": {"a": 4.562}, "sites": [["Rb", "1a", 0, 0, 0], ["Ca", "1b", 0.5, 0.5, 0.5], ["F", "3c", 0, 0.5, 0.5]], "relaxed_in": "BEEF-vdW", "starting_structure": "a measured one from the Crystallography Open Database"}, "notes_on_the_results": {"notes": ["Elastic constants in GPa (atoms relaxed under strains of about 1%): C₁₁ = 91.8, C₁₂ = 21.0, C₄₄ = 21.6.", "A polycrystal, by Hill's mean: bulk modulus 44.6 GPa, shear modulus 26.4 GPa, Young's modulus 66.1 GPa, Poisson's ratio 0.25."]}, "run_times": {"this_calculation": ["The learned potential PET-OMat, finite-difference Hessian to precondition DFT's relaxation, 2 runs (5 atoms): 1 s each on 4 vCPUs (AMD EPYC).", "VASP, BEEF-vdW relaxation in a fixed cell for the elastic constants, 2 runs (5 atoms, 256 k-points, 1 step): 28 s each on 16 vCPUs (Intel Xeon).", "Together these used 15 vCPU-minutes."]}}